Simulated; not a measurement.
{"formula": "Na3PO3Se", "space_group": "R3c", "property": "electric field gradients and quadrupole couplings", "method": {"name": "r²SCAN", "program": "dft", "known_error": "In our tests on 74 crystals, 83 quadrupole couplings of various elements lay typically 10% from the measured ones, and within 25% four times in five, though small ones can be far off."}, "notes": ["The gradients are for atoms at rest. Vzz is the tensor's principal value of largest size. A coupling is the size of eQVzz/h, for the isotope's tabulated quadrupole moment Q (Stone, IAEA, INDC(NDS)-0833, 2021).", "The remaining notes are on the crystal's structure and ground state.", "The gap in r²SCAN is typically 20 to 30% too narrow, by our tests."], "values": {"sites": {"Na": {"Vzz_1e21_V_per_m2": -0.86, "asymmetry": 0.43, "Vzz_axis": "at 20° to its shortest bond (to O)", "isotope": "23Na", "quadrupole_coupling_size_MHz": 2.16, "highest_NQR_line_MHz": 1.11}, "P": {"Vzz_1e21_V_per_m2": 3.55, "asymmetry": 0.0}, "O": {"Vzz_1e21_V_per_m2": 8.1, "asymmetry": 0.04, "isotope": "17O", "quadrupole_coupling_size_MHz": 5.01, "highest_NQR_line_MHz": 1.5}, "Se": {"Vzz_1e21_V_per_m2": 34.7, "asymmetry": 0.0}}}, "structure": {"cell": {"a": 8.524, "c": 11.911}, "sites": [["Na", "18b", 0.0051, 0.3224, 0], ["P", "6a", 0, 0, 0.2903], ["O", "18b", 0.1597, 0.4954, 0.4938], ["Se", "6a", 0, 0, 0.101]], "relaxed_in": "r²SCAN", "starting_structure": "a calculated one, made by putting other elements into a structure from the Materials Project or the Crystallography Open Database and relaxing it with the learned potential PET-OMat"}, "ground_state": {"method": "r²SCAN", "program": "dft", "energy_above_hull_meV_per_atom": 0, "magnetic_order": "none"}, "run_times": {"this_property": ["r²SCAN single point with electric field gradients (16 atoms, 175 k-points): 43 s on 4 vCPUs (Intel Xeon)."]}}